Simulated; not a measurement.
{"formula": "Mg3CrN3", "space_group": "P6_3/mmc", "property": "relaxed structure and formation energy", "method": {"name": "r²SCAN", "program": "dft", "known_error": "On compounds other than oxides and halides in our tests, it missed measured formation enthalpies by 0.06 eV per atom and volumes by 1.6% on average. Its competing phases and elements may have used any of our builds. Put on one zero, their energies agreed within 0.13 meV per atom in nine of ten, but about one magnetic run in fifty ended in another state."}, "notes": ["A learned potential took the relaxation's first steps, and DFT finished it. No distortion of lower symmetry was looked for, except any that an order of spins or orbitals brings, so the crystal may be unstable against one.", "The hull is built from a list of measured and predicted phases of these elements, in the same method. Most of those were relaxed by a learned potential and then loosely by DFT, which in a few left the potential's cell as it was.", "In our tests the cohesive energies of 22 transition metals missed by 0.4 eV per atom on average, and a compound carries its elements' errors in proportion.", "The formation energy is relative to hcp Mg, antiferromagnetic bcc Cr and N₂ molecules.", "The relaxed crystal is itself among the listed phases, one from the Materials Project.", "Its gap is called direct or indirect in the zone of the magnetic cell, which is twice as large as the crystal's primitive cell and folds its bands.", "r²SCAN can choose the wrong magnetic order, or give one to a crystal that really has none."], "caution": "Some of these results are doubtful; see the notes after them.", "structure": {"cell": {"a": 6.851, "c": 4.348}, "sites": [["Mg", "6h", 0.8283, 0.6566, 0.25], ["Cr", "2c", "1/3", "2/3", 0.25], ["N", "6h", 0.184, 0.368, 0.25]], "relaxed_in": "r²SCAN", "before_relaxation": {"source": "a calculated one from the Alexandria database", "space_group": "P6_3/mmc", "cell": {"a": 6.872, "c": 4.404}, "sites": [["Mg", "6h", 0.8268, 0.6536, 0.25], ["Cr", "2c", "1/3", "2/3", 0.25], ["N", "6h", 0.1835, 0.367, 0.25]]}}, "values": {"formation_energy_eV_per_atom": -0.776, "energy_above_hull_meV_per_atom": 129, "cohesive_energy_eV_per_atom": 4.06, "band_gap_eV": 0.34, "gap_is_direct": false, "least_direct_gap_eV": 0.36, "density_g_per_cm3": 3.14, "volume_Å3_per_atom": 12.62, "magnetic_order": "antiferromagnetic", "kind_of_order_is_decided_in_this_method": true, "net_moment_μB_per_formula_unit": 0.0, "dimensions_of_bonding": 3, "is_polar": false, "nearest_neighbours_Å": {"Cr–N": 1.77, "Mg–N": 2.11}, "neighbours": {"Mg": "4 N (2 at 2.11 and 2 at 2.18 Å) [MgN₄, with angles of 92, 127 and 172°]", "Cr": "3 N at 1.77 Å [CrN₃ trigonal plane]", "N": "1 Cr at 1.77 Å and 4 Mg (2 at 2.11 and 2 at 2.18 Å)"}, "shortest_distances_of_other_pairs_Å": {"Mg–Cr": 2.9, "Mg–Mg": 2.98}, "lowest_mixture_of_other_formulas": [{"formula": "Mg3N2", "space_group": "Ia-3", "share_of_atoms": 0.714, "formation_energy_eV_per_atom": -0.922, "structure_is_from": "the Materials Project"}, {"formula": "CrN", "space_group": "Fm-3m", "share_of_atoms": 0.286, "formation_energy_eV_per_atom": -0.862, "structure_is_from": "the Materials Project"}], "energy_above_that_mixture_meV_per_atom": 129}, "notes_on_the_results": {"notes": ["Through its 4 N, Mg shares edges with 4 Mg, and corners with 4 Mg (Mg–N–Mg 113 to 172°) and 4 Cr. Through its 3 N, Cr shares corners with 12 Mg.", "Another structure of this formula, one built by analogy with a form of Ca₃CrN₃, in space group Cmcm, lies 41 meV per atom below the crystal. That structure has a formation energy of −0.817 eV per atom and 11.6 Å³ per atom, and is listed with 14 atoms in its primitive cell. On its own mesh of k-points, that structure's gap is 0.7 eV in r²SCAN (a full calculation may find another magnetic order, and a gap that differs by about 1 eV).", "In its magnetic order, a distortion strains the crystal by up to 1.1% and shifts atoms by up to 0.05 Å, which is averaged out in the structure that is given. Before that averaging, Cr has 3 N (1 at 1.73 and 2 at 1.80 Å).", "Without a U, the gap in r²SCAN of a compound with moments on an open d shell can be several times too narrow."]}, "run_times": {"relaxation_and_ground_state": ["The learned potential PET-OMat, first guess at the structure, which DFT may not use (14 atoms): 14 s on 4 vCPUs (AMD EPYC).", "r²SCAN single point, 6 runs (14 atoms): from 9 s (324 k-points, light settings) to 32 s (324 k-points, spin-polarised, light settings) on 4 vCPUs (Intel Xeon), summing to 2.0 min.", "r²SCAN single point, 12 runs (spin-polarised): from 6 s (28 atoms, 180 k-points, light settings) to 35 s (28 atoms, 162 k-points, light settings) on 16 vCPUs, summing to 4.1 min.", "r²SCAN relaxation, 3 runs (spin-polarised): from 13 s (14 atoms, 324 k-points, 6 steps) to 1.8 min (28 atoms, 112 k-points, 6 steps) on 16 vCPUs (Intel Xeon), summing to 2.9 min.", "r²SCAN single point, 2 runs (14 atoms, 324 k-points, spin-polarised, light settings): 57 to 67 s each on 4 vCPUs (Intel Xeon).", "r²SCAN single point (28 atoms, 162 k-points, spin-polarised, light settings): 26 s on 16 vCPUs (Intel Xeon).", "r²SCAN single point with band energies, 2 runs (28 atoms, 112 k-points, spin-polarised): 21 s (bands at 91 k-points) and 33 s (bands at 24 k-points) on 16 vCPUs.", "Together these used 2.5 vCPU-hours."]}}